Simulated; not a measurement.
{"formula": "ZnS", "space_group": "P6_3mc", "property": "the electronic and static permittivities, Born charges and optical vibrations at Γ", "method": {"name": "the dielectric response, starting from the crystal as relaxed in PBE0", "program": "our DFT code", "run_in": "PBE0", "by_quantity": ["birefringence: PBE0, of the electrons alone, at long wavelengths; in size", "refractive index: PBE0, of the electrons alone, at long wavelengths"], "in_general": "Perturbation theory gives the electronic permittivity and, except in most magnets, the Born charges. Where it can't take the ground state's functional, another stands in. Harmonic vibrations give the ions' part. Against measurements, r²SCAN's electronic permittivity was typically 5% off (HSE06's 2%), at worst 31% high or 66% low, and the top frequency 3%. Across 120 crystals, r²SCAN's static permittivity was typically 4% off below 20, and 21% above. Our DFT code gives the electrons' response and force constants. A repeat uses VASP. Our own scripts take slopes where runs give only forces or Berry phases, impose symmetry and sum rules, find the modes, and apply Gonze and Lee's formulas.", "caveats": ["Our DFT code calculated the response to a field and the vibrations at Γ by perturbation theory in PBE0, for the relaxed crystal. The field's k-mesh was a little too coarse. So the response is corrected by two thirds of the change that r²SCAN shows from that mesh to a converged one, since HSE06's electronic permittivity changed by about that share in our tests."]}, "structure": {"cell": {"a": 3.831, "c": 6.271}, "sites": [["Zn", "2b", "1/3", "2/3", 0], ["S", "2b", "1/3", "2/3", 0.3748]], "relaxed_in": "PBE0", "starting_structure": "a measured one from the Crystallography Open Database"}, "values": {"electronic_permittivity": 5.07, "static_permittivity": 8.2, "refractive_index": 2.251, "birefringence": 0.02, "lowest_optical_vibration_at_Γ_in_cm⁻¹": 73, "highest_vibration_at_Γ_without_the_longitudinal_shift_in_cm⁻¹": 336, "highest_vibration_at_Γ_with_the_longitudinal_shift_in_cm⁻¹": 347}, "notes_on_the_results": {"notes": ["Our DFT code calculated the response to a field and the vibrations at Γ by perturbation theory in PBE0, for the relaxed crystal. The field's k-mesh was a little too coarse. So the response is corrected by two thirds of the change that r²SCAN shows from that mesh to a converged one, since HSE06's electronic permittivity changed by about that share in our tests. Uncorrected, its mean is 4.99.", "Electronic permittivity ε∞, with the ions held: 5.04 in the plane of a and b and 5.13 along c, with a mean of 5.07. Well below the gap and above the vibrations, the mean gives a refractive index of 2.251, and the birefringence is 0.020, with the higher index for a field along c.", "Born charges in e, as means over directions: Zn +2.01, S −2.01. For a shift and a field along c they are +2.07 and −2.07.", "Static permittivity, with the ions free and the cell held: 8.03 in the plane of a and b and 8.53 along c, with a mean of 8.20. Of the 3.13 that the ions add to the mean, 2.00 comes from the vibration at 274 cm⁻¹ (kinetic energy 67% S and 33% Zn) and 1.13 from that at 269 cm⁻¹ (67% S and 33% Zn). The polar vibrations' mean frequency, weighted by what each adds and taken over inverse squares, is 272 cm⁻¹.", "Optical vibrations at Γ, without the longitudinal shift, in cm⁻¹: 73 (×2), 196, 269*, 274* (×2), 280 (×2), 336. Those marked * are infrared-active. The lowest one's kinetic energy is 75% Zn and 25% S, and the highest one's 97% S. With the field that a long polar wave brings, the highest frequency in any direction is 347 cm⁻¹, and that vibration's kinetic energy is 67% S and 33% Zn."]}, "run_times": {"this_calculation": ["Our DFT code, PBE0 DFPT Γ-point phonons with their ground state (4 atoms, 245 k-points): 95 s on 16 vCPUs (Intel Xeon).", "Our DFT code, PBE0 single point (4 atoms, 75 k-points): 11 s on 16 vCPUs (Intel Xeon).", "Our DFT code, PBE0 DFPT permittivity and Born charges with their ground state (4 atoms, 75 k-points): 36 s on 16 vCPUs (Intel Xeon).", "Our DFT code, r²SCAN DFPT permittivity and Born charges with their ground state, 2 runs (4 atoms): 13 s (75 k-points) and 49 s (245 k-points, 384-point k-mesh for the field's response in a reduced basis) on 4 vCPUs (AMD EPYC).", "Together these used 42 vCPU-minutes."]}}